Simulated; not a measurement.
{"fragment": "SiH2I2", "formula": "SiH2I2", "covered_by": "iPr-dad*, 1 in the cell, or 0.6 a nm²", "abbreviations": {"iPr-dad": "1,4-diisopropyl-1,4-diazabutadiene, C8H16N2"}, "face": "CoSi(100)", "about": "Part of a network of reactions for the thermal atomic layer deposition of CoSi on itself. The slab was cut from the crystal at rev-vdW-DF2's lattice (a = 4.419 Å), and is 7.5 Å thick, with its lowest 50% of atoms held and Co and Si outermost. In rev-vdW-DF2 it had the lowest surface energy, by only 1 to 3%, of 29 endings of 6 low-index faces that aren't polar, each in its smallest cell, at chemical potentials midway between those of the film's equilibria with its two neighbouring solids. In rev-vdW-DF2's tests of this slab with Cl, CO and an adatom, a finer k-mesh than the energies' moved an energy of adsorption by up to 0.008 eV (0.5%), a wider cell (where the site was the same) by 0.005 eV (0.3%), and more held layers by 0.01 eV (0.7%), where the percentages are of those energies' mean size. The clean slab has no moment in rev-vdW-DF2, but r²SCAN+rVV10 has a magnetic state that is 20 meV an atom lower, which isn't used.", "method": "Plane-wave PAW DFT in our DFT code. rev-vdW-DF2 made the structures and vibrations, from starts that learned potentials proposed, and r²SCAN+rVV10, optB88-vdW and RPBE are single points on those structures. optB88-vdW is close kin to rev-vdW-DF2, so their agreement shows little. RPBE has no dispersion, so it binds large fragments too weakly, to the slab and to each other. A star marks what is adsorbed. Energies are electronic, with no zero-point energy unless they say so. PET-MAD ran with D3 dispersion. The slab is Co64Si64, with its lowest 64 atoms held, in a cell of 1.56 nm² by 27.5 Å, with a dipole correction. Its k-mesh is 2×2 shifted for structures and 2×2 shifted for energies, which are extrapolated from a Gaussian smearing of 0.2 eV. Each energy had a search for lower electronic states. rev-vdW-DF2's also tested for a magnet, and the other methods have spin only where it found one. In a bond or a structure the slab's atoms are marked (s) and the layer's (l), and z is from the slab's highest atom under the layer alone. Atoms count as bonded within 1.22 times the sum of their covalent radii plus 0.1 Å, and hollows of different stacking aren't told apart. Wavenumbers are with the slab held still, so by the reduced mass the stretch of a bond to one of its atoms is too low, by up to about half where that atom is much the lighter. The layer is held still too, so the stretch of a heavy atom's bond to one of its light atoms can be several times too low. The layer's copies are spectators, and whatever the equation names is added to them. Every structure has that same count, which stay whole on the slab but are arranged anew, and its energy is taken against the layer alone, as its own search arranged it, which needn't be the lowest way. What is added can squeeze the spectators into the rest of a small cell, which can cost more than on a wide face at this coverage. Only a metal atom that is added, bare or in a complex, may bond to spectators, and not if one of its ligands is their like. Any other bond to one counts as another species, and so as another step. Whether such a layer would form, or last at a process's temperature, isn't tested here.", "the_layer_alone_in_rev-vdW-DF2": {"copies_by_their_bonds": {"C to 1 Co; C to 1 Co and 1 Si; N to 1 Co and 1 Si; N to 1 Si": 1}}, "known_errors": ["Against 9 binding energies of H, O and small molecules on Ru, Rh and Ir, derived from measurements, the mean absolute error was 0.33 eV (29% of the mean size) in rev-vdW-DF2, 0.49 (43%) in r²SCAN+rVV10, 0.33 (29%) in optB88-vdW and 0.29 (25%) in RPBE. In rev-vdW-DF2, all of them were too strong. RPBE's error is mostly that of NH₃ and two alkanes, which it binds too weakly or not at all. In rev-vdW-DF2, 7 differences between them of over 0.2 eV (0.61 on average) were 25% off, and 100% had the right sign. So rev-vdW-DF2 missed our pass mark (0.2 eV and 25%, with differences under 50% off and 85% right in sign). Trends between faces are barely tested. No measured case had a halogen, a precursor or a large ligand, or was on Mo or a compound.", "That check is of clean faces. Among spectators only two values were checked, water's binding among O on Ru and CO's barrier to burning among O on Rh (with 0.44 of a layer, against the measured 0.5), and the mean absolute error was 0.18 eV (20% of the mean size) in rev-vdW-DF2, 0.33 (37%) in r²SCAN+rVV10, 0.18 (21%) in optB88-vdW and 0.27 (30%) in RPBE. These are too few for a pass.", "A lower arrangement may exist. A fragment that is no step's reactant has seldom had such a start.", "Of 161 random states and tops on covered faces, a search twice as long from another seed found one lower by over 0.1 eV for 29 (18%), by 1.12 eV at most, and only a higher one for 25. It found one for 1 of the 2 that had none.", "In 14 random cases with no spin in the narrower cells, VASP's r²SCAN+rVV10 gave the saddles' heights over their two ends within 0.008 eV of this program's on average (1.0% of their mean size), and 0.04 eV at worst."], "search": "The learned potential PET-MAD relaxed 56 starts, and then 32 changes to the lowest. The starts brought the free molecule down onto the layer or into a hole in it, or took its poses from the clean face, so a lower form may lie behind a barrier. Some were set aside, as it broke up (11 starts). Another learned potential relaxed the lowest again. DFT relaxed 5 of the proposed structures.", "reaction": "SiH2I2(g) → SiH2I2*", "its_energy_eV": {"covered": {"rev-vdW-DF2": -2.6, "r²SCAN+rVV10": -2.83, "optB88-vdW": -2.55, "RPBE": -1.12, "range": "1.71 eV, 75% of their mean size (0.28 eV without RPBE)", "signs": "agree"}}, "entrance": "PET-MAD pressed the molecule through the layer onto the slab and lifted it off in several ways, and DFT relaxed only the highest point of the lowest one or two, with the height of its centre held and springs that keep its bonds from stretching far, which can raise it. A point whose layer then moved by over 0.8 Å is passed over, so the easiest way in may be lower. It lay 4.7 Å from the slab, and at -0.14 eV against the free molecule in rev-vdW-DF2. So no clear barrier over the gas was seen, but the potential may hide one further in. The layer moved by up to 0.4 Å in that relaxation, so a point further in may lie higher.", "in_rev-vdW-DF2": {"bonded": "I to 1 Co; Si to 1 Co; H to 1 Co", "bonds_to_the_slab_Å": {"I1–Co(s)": [2.58], "Si2–Co(s)": [2.18], "H3–Co(s)": [1.54]}, "own_bonds_Å": {"I1–Si2": 2.7, "Si2–H3": 1.87, "Si2–H4": 1.5, "Si2–I5": 2.6}, "bader_charge_e": -0.2, "bader_charges_e": {"I1": -0.32, "Si2": 1.46, "H3": -0.27, "H4": -0.63, "I5": -0.43}, "work_function_eV": {"the_layer_alone": 3.91, "with_it": 4.15}, "wavenumbers_cm-1": "27 37 57 70 93 106 220 253 337 469 615 677 756 1770 2094", "moment_of_the_cell_μB": {"the_layer_alone": 0.19, "with_it": 0}, "to_the_nearest_spectators_Å": ["I5–H(l) 3.13"], "structure_Å": "I1 0.00 0.00 2.43; Si2 1.60 2.15 2.11; H3 2.83 3.37 1.40; H4 2.42 1.89 3.34; I5 -0.12 3.83 3.09; Co(s) -0.76 -0.36 0.00; Co(s) 2.30 2.70 0.12; H(l) 1.21 6.44 1.99"}, "notes": ["So that value says nothing of the layer's effect, and isn't given."], "doubts": ["Some of these results are doubtful; see the notes after them."], "notes_on_the_results": {"doubts": ["In rev-vdW-DF2 2 of 5 starts of SiH2I2* didn't stay as they were. The lowest of those became SiH2I* + I*, 0.13 eV below the given state, which may be short-lived.", "On PET-MAD 11 of 56 starts of SiH2I2* broke up, so it may split where it reaches the slab, as most of those starts put it in a ready hole in the layer. Its state is only the lowest that stayed whole.", "The layer alone has a moment, but r²SCAN+rVV10 would make the whole slab a magnet. So that method ran without spin, and its energy includes rev-vdW-DF2's change with spin, of -0.00 eV."]}, "run_times": ["a search for a fragment's layers with the learned potential PET-MAD (284 atoms): 8,229 s on 16 vCPUs (AMD EPYC).", "anneals by molecular dynamics, and relaxations with a learned potential, and not DFT (154 atoms): 117 s on one shared H100.", "relaxations with a learned potential, and not DFT, 2 runs (154 to 159 atoms): 2 to 3 s each on one shared H100.", "rev-vdW-DF2 relaxation of a slab in our DFT code, 10 runs (154 to 159 atoms): 309 to 1,120 s each on 16 vCPUs (AMD EPYC, Intel Xeon).", "rev-vdW-DF2 single point on a slab in our DFT code, with a search for lower electronic states, 6 runs (154 to 159 atoms): 72 to 3,674 s each on 16 vCPUs (AMD EPYC, Intel Xeon).", "a search for a fragment's poses with the learned potential PET-MAD (133 atoms): 1,487 s on 16 vCPUs (AMD EPYC).", "a search for a fragment's poses among spectators with the learned potential PET-MAD (159 atoms): 1,550 s on 16 vCPUs (AMD EPYC).", "r²SCAN+rVV10 single point on a slab in our DFT code, with a search for lower electronic states, 4 runs (154 to 159 atoms): 284 to 405 s each on 16 vCPUs (AMD EPYC, Intel Xeon).", "optB88-vdW single point on a slab in our DFT code, with a search for lower electronic states, 4 runs (154 to 159 atoms): 99 to 1,454 s each on 16 vCPUs (AMD EPYC, Intel Xeon).", "RPBE single point on a slab in our DFT code, with a search for lower electronic states, 4 runs (154 to 159 atoms): 53 to 1,697 s each on 16 vCPUs (AMD EPYC).", "rev-vdW-DF2 force constants of an adsorbate by finite differences in our DFT code (159 atoms): 1,567 s on 16 vCPUs (Intel Xeon).", "rev-vdW-DF2 relaxation with a molecule's height held in our DFT code, with the learned potential PET-MAD choosing the steps, 2 runs (159 atoms): 233 to 487 s each on 16 vCPUs (AMD EPYC, Intel Xeon)."]}